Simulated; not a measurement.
{"formula": "W3Se4S2", "space_group": "P-6m2", "property": "point defect", "of": {"defect": "S on Se's site", "site": ["Se", "2g", 0, 0, 0.4038]}, "method": {"name": "r²SCAN+rVV10 supercell at one k-point, searched from several starting structures in PBEsol, corrected for its size, and set against HSE06's band edges", "program": "VASP 6.6.1, with our DFT code for the band edges and the permittivity, and pydefect 0.10.1 for the correction"}, "notes": ["Charges from +2 to −2 were calculated, in a supercell of 81 atoms whose images lie 9.8 Å apart. There, at one mean-value k-point, away from Γ, VASP relaxed 16 defect structures with PBEsol, and then, with r²SCAN+rVV10, the best at each charge that the defect held. A relaxation stops, often at its first step in the second functional, once it is predicted to gain under 4 meV more in the first or 8 meV in the second, and that gain is counted. One that runs out of steps may have up to 50 meV left. The size correction (after Kumagai and Oba) uses a static permittivity of 5.3 to 13.9 by axis. Of two sites it is on the one that is lowest at a charge of 0, by 0.01 eV in PBEsol. Its other charges were started only there, and on another site its levels may differ.", "An electron that might trap itself beside it wasn't sought. Only the nearest neighbours are listed, so longer bonds may be left out.", "The remaining notes are on the crystal's structure and ground state.", "With spin–orbit coupling a gap in r²SCAN+rVV10 is usually too narrow, so it needn't be nearer the real one than the gap without."], "caution": "Some of these results are doubtful; see the notes after them.", "values": {"host_band_gap_eV": 1.07, "stable_charges": [0], "transition_levels": [], "formation_energy_with_fermi_level_at_valence_band_top_eV": {"0": -0.01}, "formation_energy_with_fermi_level_in_mid_gap_eV": -0.01, "growth_for_these_energies": {"favours_the_defect": "most", "chemical_potentials_from_elements_at_0_K_eV": {"S": -0.45, "Se": 0.0}, "in_equilibrium_with": ["the phases into which the crystal would decompose, in its place", "solid WS₂ from the Materials Project", "solid WSe₂ from the Materials Project"]}}, "structure": {"cell": {"a": 3.253, "c": 20.001}, "sites": [["W", "1a", 0, 0, 0], ["W", "2h", "1/3", "2/3", 0.3197], ["Se", "2g", 0, 0, 0.2356], ["Se", "2g", 0, 0, 0.4038], ["S", "2h", "1/3", "2/3", 0.0768]], "relaxed_in": "r²SCAN+rVV10", "starting_structure": "a calculated one from the Alexandria database"}, "ground_state": {"method": "r²SCAN+rVV10", "program": "our DFT code", "energy_above_hull_meV_per_atom": 21, "magnetic_order": "none"}, "notes_on_the_results": {"notes": ["The perfect crystal gains by a distortion that a defect or a carrier set off in another calculation, so it is probably unstable at 0 K, and these numbers are for the undistorted form.", "Aligned by the mean electrostatic potential, HSE06's valence-band top lies 0.21 eV below r²SCAN+rVV10's, and its conduction-band bottom 0.10 eV above r²SCAN+rVV10's, whose gap is 0.77 eV with the supercell's settings. These values leave out spin–orbit coupling, which narrows the ground state's gap by 0.14 eV. Unless it is said below, a deep level stays put while those edges move, so its depth changes by that edge's shift.", "The defect is neutral at every Fermi level, with no level in the gap.", "At a charge of 0, it has 3 W at 2.39 Å, where Se had 3 W at 2.52 Å.", "These energies put the crystal 21 meV per atom above its competing phases of other formulas, which is within the functional's error, so it is taken as level with them, which narrows the chemical potentials' range or fixes them.", "When neutral it costs about nothing, so it mixes freely with the host.", "The remaining notes are on the crystal's structure and ground state.", "At its size, the gap in r²SCAN+rVV10 is typically 20 to 40% too narrow, by our tests, and can be under half the real one."], "on_the_method": {"known_error": "This sort of defect wasn't checked systematically, but donors' levels deeper than 0.1 eV were 0.4 eV from measured ones on average, and anion vacancies' 0.6 eV; formation energies were 0.5 eV off for Schottky and Frenkel pairs, nearly all in halides, and a like calculation of neutral oxygen vacancies was 0.8 eV off."}}, "run_times": {"this_property": ["Our DFT code, r²SCAN single point, 2 runs (9 atoms): 12 s (98 k-points) and 19 s (288 k-points) on 4 vCPUs (AMD EPYC).", "Our DFT code, r²SCAN single point with band energies, 3 runs (9 atoms, 200 k-points): from 18 s (bands at 6 k-points) to 24 s (bands at 79 k-points) on 4 vCPUs (AMD EPYC), summing to 65 s.", "Our DFT code, HSE06 single point with band energies (9 atoms, 128 k-points, bands at 3 k-points): 1.8 min on 16 vCPUs (Intel Xeon).", "Our DFT code, HSE06 single point (9 atoms, 128 k-points): 55 s on 16 vCPUs (Intel Xeon).", "Our DFT code, r²SCAN single point with band energies (9 atoms, 162 k-points, bands at 4 k-points): 13 s on 4 vCPUs (Intel Xeon).", "Our DFT code, r²SCAN DFPT Γ-point phonons, permittivity and Born charges with their ground state (9 atoms, 200 k-points, further k-points of its own for the field's response): 65 s on 16 vCPUs (Intel Xeon).", "pydefect, finite-size charge corrections, 12 runs: 2 to 4 s each on 4 vCPUs, summing to 36 s.", "Its runs, timed or not, include those on the perfect crystal, and any on an element, but not those behind its hull of competing phases."]}}